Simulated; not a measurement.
{"formula": "C16H14N2O10", "space_group": "P-1", "property": "electric field gradients and quadrupole couplings", "method": {"name": "r²SCAN+rVV10", "program": "dft", "known_error": "In our tests on 74 crystals, 83 quadrupole couplings of various elements lay typically 10% from the measured ones, and within 25% four times in five, though small ones can be far off."}, "notes": ["The gradients are for atoms at rest. Vzz is the tensor's principal value of largest size. A coupling is the size of eQVzz/h, for the isotope's tabulated quadrupole moment Q (Stone, IAEA, INDC(NDS)-0833, 2021). A site's number counts its element's sites in the structure's order.", "Our tests had no ²H, and no ¹⁴N in a molecule. Where water or a CH₃, NH₃ or NH₄ group turns, a measured coupling is an average, and can be far smaller."], "caution": "The crystal's structure or ground state is in some doubt; see the notes after the results.", "values": {"sites": {"C1": {"Vzz_1e21_V_per_m2": 3.64, "asymmetry": 0.24}, "C2": {"Vzz_1e21_V_per_m2": 3.79, "asymmetry": 0.72}, "C3": {"Vzz_1e21_V_per_m2": -2.57, "asymmetry": 0.77}, "C4": {"Vzz_1e21_V_per_m2": 2.16, "asymmetry": 0.65}, "C5": {"Vzz_1e21_V_per_m2": 3.34, "asymmetry": 0.15}, "C6": {"Vzz_1e21_V_per_m2": 2.29, "asymmetry": 0.49}, "C7": {"Vzz_1e21_V_per_m2": 3.27, "asymmetry": 0.14}, "C8": {"Vzz_1e21_V_per_m2": 3.63, "asymmetry": 0.66}, "H1": {"Vzz_1e21_V_per_m2": 2.62, "asymmetry": 0.05, "isotope": "2H", "quadrupole_coupling_size_MHz": 0.181, "highest_NQR_line_MHz": 0.138}, "H2": {"Vzz_1e21_V_per_m2": 2.8, "asymmetry": 0.13, "isotope": "2H", "quadrupole_coupling_size_MHz": 0.194, "highest_NQR_line_MHz": 0.152}, "H3": {"Vzz_1e21_V_per_m2": 3.83, "asymmetry": 0.1, "isotope": "2H", "quadrupole_coupling_size_MHz": 0.265, "highest_NQR_line_MHz": 0.205}, "H4": {"Vzz_1e21_V_per_m2": 2.81, "asymmetry": 0.04, "isotope": "2H", "quadrupole_coupling_size_MHz": 0.194, "highest_NQR_line_MHz": 0.148}, "H5": {"Vzz_1e21_V_per_m2": 2.91, "asymmetry": 0.06, "isotope": "2H", "quadrupole_coupling_size_MHz": 0.201, "highest_NQR_line_MHz": 0.154}, "H6": {"Vzz_1e21_V_per_m2": 1.62, "asymmetry": 0.14, "isotope": "2H", "quadrupole_coupling_size_MHz": 0.112, "highest_NQR_line_MHz": 0.088}, "H7": {"Vzz_1e21_V_per_m2": 3.26, "asymmetry": 0.15, "isotope": "2H", "quadrupole_coupling_size_MHz": 0.225, "highest_NQR_line_MHz": 0.177}, "O1": {"Vzz_1e21_V_per_m2": -13.1, "asymmetry": 0.34, "isotope": "17O", "quadrupole_coupling_size_MHz": 8.1, "highest_NQR_line_MHz": 2.38}, "O2": {"Vzz_1e21_V_per_m2": 12.7, "asymmetry": 0.21, "isotope": "17O", "quadrupole_coupling_size_MHz": 7.83, "highest_NQR_line_MHz": 2.33}, "O3": {"Vzz_1e21_V_per_m2": -14.2, "asymmetry": 0.34, "isotope": "17O", "quadrupole_coupling_size_MHz": 8.78, "highest_NQR_line_MHz": 2.58}, "O4": {"Vzz_1e21_V_per_m2": -13.1, "asymmetry": 0.78, "isotope": "17O", "quadrupole_coupling_size_MHz": 8.13, "highest_NQR_line_MHz": 2.23}, "O5": {"Vzz_1e21_V_per_m2": 11.9, "asymmetry": 0.16, "isotope": "17O", "quadrupole_coupling_size_MHz": 7.36, "highest_NQR_line_MHz": 2.2}, "N": {"Vzz_1e21_V_per_m2": -11.0, "asymmetry": 0.37, "Vzz_axis": "at 58° to its shortest bond (to N)", "isotope": "14N", "quadrupole_coupling_size_MHz": 5.43, "highest_NQR_line_MHz": 4.58}}}, "structure": {"cell": {"a": 5.668, "b": 5.853, "c": 12.637, "alpha": 85.06, "beta": 83.34, "gamma": 68.71}, "sites": [["C", "2i", -0.0071, 0.1679, 0.2107], ["C", "2i", 0.0291, 0.2825, 0.3902], ["C", "2i", 0.0677, 0.1493, 0.1016], ["C", "2i", 0.0822, 0.2997, 0.2718], ["C", "2i", 0.2316, 0.2653, 0.0523], ["C", "2i", 0.2408, 0.4218, 0.2226], ["C", "2i", 0.3141, 0.4013, 0.1133], ["C", "2i", 0.316, 0.5874, 0.2828], ["H", "2i", 0.1329, 0.9248, 0.753], ["H", "2i", 0.2266, 0.6684, 0.4957], ["H", "2i", 0.2446, 0.1714, 0.6012], ["H", "2i", 0.2884, 0.2491, 0.9675], ["H", "2i", 0.4356, 0.4986, 0.0779], ["H", "2i", 0.4429, 0.2492, 0.7155], ["H", "2i", 0.5135, -0.022, 0.6144], ["O", "2i", 0.2014, 0.1963, 0.4489], ["O", "2i", 0.2128, 0.648, 0.5752], ["O", "2i", 0.1967, 0.6701, 0.3675], ["O", "2i", 0.363, 0.0907, 0.6544], ["O", "2i", 0.4929, 0.357, 0.7635], ["N", "2i", 0.033, -0.0072, 0.9508]], "relaxed_in": "r²SCAN+rVV10", "starting_structure": "a measured one from the Crystallography Open Database"}, "ground_state": {"method": "r²SCAN+rVV10", "program": "dft", "energy_above_hull_meV_per_atom": 206, "magnetic_order": "none"}, "notes_on_the_results": {"notes": ["By Löwdin's projections, N's p orbital along the axis of Vzz holds 1.56 electrons, and the two across it 1.05 each on average. These counts move charge from anions to cations, so they compare only between sites with like neighbours, and to about 0.03 electron. In our tests such counts followed large changes of a gradient, but not always those of about 10%.", "The remaining notes are on the crystal's structure and ground state.", "Its volume ends 10% smaller and its cell's b ends 10% shorter than in the measured structure from which it began. The calculation leaves out thermal and zero-point expansion.", "In our tests on crystals of molecules, so narrow a gap in r²SCAN+rVV10 was typically 25 to 40% narrower than HSE06's, which may itself be too narrow."]}, "run_times": {"this_property": ["r²SCAN+rVV10 single point with electric field gradients (42 atoms, 120 k-points): 17 s on 16 vCPUs (AMD EPYC).", "r²SCAN+rVV10 single point (42 atoms, 120 k-points): 25 s on 16 vCPUs (AMD EPYC).", "Together these used 11 vCPU-minutes."]}}